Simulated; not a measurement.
{"material": "amorphous Fe₈₆Hf₈C₆", "nominal_atomic_percent": {"C": 6.0, "Fe": 86.0, "Hf": 8.0}, "how_its_cells_were_made": "The learned potential PET-OMat-S 1.0 cooled 4 melts of about 100 atoms (starting temperature 3500 to 4000 K) at 98 to 110 K/ps, with its pressure corrected to DFT's, to 45% of their starting temperature, and then to 300 K in a few ps. VASP, in r²SCAN at one k-point, with collinear spin from a ferromagnetic start, then relaxed each glass's atoms and volume at 0 K. So fast a quench leaves more disorder than a real glass has, and the composition may really crystallise or unmix.", "cell": "Number 1 of 3. One cell's values scatter about the glass's.", "atoms_in_the_cell": {"C": 6, "Fe": 86, "Hf": 8}, "structure": {"method": "A learned potential's quench, relaxed in r²SCAN by VASP.", "cubic_cell_side_angstrom": 10.745, "positions_angstrom": {"C": [[6.86, 3.23, 5.93], [10.33, 3.01, 6.99], [9.46, 6.95, 7.34], [4.28, 9.75, 4.96], [1.37, 4.53, 4.14], [4.73, 0.54, 7.87]], "Fe": [[1.14, 9.3, 1.89], [3.4, 4.19, 2.69], [5.35, 1.03, 0.9], [10.01, 4.85, 4.15], [5.59, 5.65, 3.36], [1.1, 5.58, 2.45], [6.08, 8.22, 3.0], [7.69, 10.7, 7.07], [7.47, 6.48, 7.32], [1.59, 7.25, 4.39], [1.25, 10.08, 9.96], [5.0, 8.56, 9.66], [4.17, 2.29, 8.5], [3.88, 0.14, 9.85], [3.61, 2.74, 0.6], [8.1, 10.63, 0.38], [6.85, 7.54, 5.2], [2.63, 0.22, 7.85], [1.59, 7.64, 0.12], [6.67, 1.72, 4.41], [6.09, 3.02, 10.14], [8.38, 8.79, 3.96], [1.71, 2.45, 7.16], [6.67, 5.46, 9.65], [9.23, 5.86, 8.94], [2.3, 4.91, 0.4], [1.22, 3.16, 2.69], [7.23, 10.73, 2.67], [1.33, 5.13, 6.03], [5.91, 9.48, 0.8], [3.97, 4.45, 9.39], [9.52, 4.63, 1.85], [0.56, 9.83, 7.46], [3.06, 6.95, 6.59], [4.83, 10.38, 3.0], [7.95, 6.39, 3.03], [1.07, 0.79, 3.16], [2.68, 9.78, 3.65], [10.02, 8.85, 0.29], [2.13, 6.24, 8.75], [6.24, 1.8, 7.14], [6.13, 6.98, 0.89], [9.38, 6.95, 5.19], [0.06, 5.85, 0.15], [8.01, 8.49, 1.57], [5.1, 3.65, 4.92], [9.98, 0.97, 6.69], [9.49, 10.29, 8.99], [7.46, 5.06, 5.42], [4.88, 6.53, 8.25], [8.91, 3.89, 10.42], [5.75, 4.23, 7.5], [7.6, 2.24, 1.19], [2.52, 9.22, 6.04], [5.22, 6.04, 5.95], [10.5, 0.75, 0.53], [0.3, 2.88, 5.1], [9.64, 10.15, 2.4], [2.3, 0.7, 1.13], [6.23, 0.15, 9.22], [0.64, 7.39, 6.79], [3.27, 5.55, 4.58], [7.58, 3.87, 3.45], [4.82, 4.89, 0.88], [9.04, 8.8, 6.77], [4.31, 7.88, 4.62], [2.64, 3.15, 4.91], [6.37, 10.0, 4.93], [7.12, 4.66, 1.25], [10.56, 1.73, 8.91], [0.44, 3.15, 0.48], [8.58, 6.48, 0.44], [10.67, 7.91, 8.97], [3.41, 9.24, 0.75], [8.14, 1.53, 9.51], [2.67, 8.54, 8.6], [3.47, 1.69, 3.04], [5.54, 2.98, 2.38], [10.19, 7.42, 2.5], [3.84, 6.73, 10.4], [8.74, 2.76, 5.46], [3.43, 4.41, 7.0], [8.68, 0.3, 4.81], [1.48, 0.73, 5.54], [9.8, 5.07, 6.62], [2.04, 1.93, 9.71]], "Hf": [[0.64, 4.21, 8.75], [8.23, 3.5, 7.91], [9.48, 2.1, 2.95], [4.13, 1.04, 5.71], [5.12, 9.18, 7.12], [3.42, 7.09, 2.24], [7.62, 8.35, 9.41], [0.11, 9.36, 4.73]]}}, "density": {"method": "The volume that VASP's r²SCAN gave after the learned potential's quench.", "known_error": "Against 31 measured amorphous metals it was 3% high on average, and its root-mean-square error in a change was 9%.", "g_per_cm3": 8.44}}